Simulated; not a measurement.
{"formula": "AgGa5Se4S4", "space_group": "P-42m", "property": "large polarons", "method": {"name": "r²SCAN, by Fröhlich's model and Feynman's solution of it, from the band masses, the Born charges and the vibrations at Γ", "program": "dft", "known_error": "In our tests on six simple semiconductors and halides, the electrons' coupling lay within 20% of the value that follows from measurements in five (listed by Devreese, arXiv:cond-mat/0004497) and was half of it in CuCl (whose measured phonon we took from memory), and holes, edges of d or f bands and compounds of Pb, Bi or Po weren't tested."}, "notes": ["Spin–orbit coupling is left out. Where an edge is made of the levels of Se, other than s levels, it can change that carrier's mass severalfold, and the other values change with the mass.", "Masses are in electron masses, at the polar phonons' energy from each band edge, and α is the Fröhlich coupling. The model leaves out short-range forces, which can trap a carrier whatever its α.", "The remaining notes are on the crystal's structure and ground state.", "r²SCAN puts Cu's and Ag's filled d levels too high, so such a compound's gap is typically 0.6 to 1.1 eV too narrow, and can close."], "caution": "Some of these results are doubtful; see the notes after them.", "structure": {"cell": {"a": 5.365, "c": 11.431}, "sites": [["Ag", "1a", 0, 0, 0], ["Ga", "1b", 0.5, 0.5, 0.5], ["Ga", "4m", 0, 0.5, 0.2694], ["Se", "4n", 0.2672, 0.2672, 0.146], ["S", "4n", 0.243, 0.243, 0.606]], "relaxed_in": "r²SCAN", "starting_structure": "a calculated one, made by putting other elements into a structure from the Materials Project or the Crystallography Open Database and relaxing it with the learned potential PET-OMat"}, "values": {"electron_frohlich_coupling": 0.55, "electron_polaron_binding_meV": 17, "electron_polaron_mass_m_e": 0.24, "hole_frohlich_coupling": 1.44, "hole_polaron_binding_meV": 44, "hole_polaron_mass_m_e": 1.3, "mean_longitudinal_polar_phonon_meV": 31}, "ground_state": {"method": "r²SCAN", "program": "dft", "energy_above_hull_meV_per_atom": 13, "magnetic_order": "none"}, "notes_on_the_results": {"notes": ["ε∞ is 6.28 and ε₀ is 9.60, and 1/ε∞ − 1/ε₀, as a mean over directions, is 0.0549. The longitudinal polar modes that screen most lie between 12 and 45 meV. One mean stands for them only roughly.", "Electrons, at Γ: the conductivity mass is 0.22, and α uses ⟨√m⟩² = 0.21. Summed over the polar modes, α is 0.55, and with a mean phonon of 31 meV the length √(ħ/2mω) is 24.3 Å. The polaron is bound by 16.9 meV, and its mass is 0.24.", "Holes, at A: the conductivity mass is 0.92, and α uses ⟨√m⟩² = 1.5, over 2 bands. Summed over the polar modes, α is 1.44, and with a mean phonon of 30 meV the length √(ħ/2mω) is 9.2 Å. The polaron is bound by 44.3 meV, and its mass is 1.3. With the band's anisotropy, the coupling adds to the polaron's mass, to first order, as α = 1.77 would in a round band. By direction and band, the masses run from about 0.31 to 13 or more, so one mass stands for them only roughly. The band is no ellipsoid, and by a rough estimate its warping could change the polaron's mass by a tenth to a fifth.", "Each band within 0.12 eV of an edge is calculated out to 0.4 Å⁻¹ from it, and interpolated smoothly between the calculated directions. The conductivity mass is from the carriers' mean squared speed in those bands, by Boltzmann's weights. Their kT is set to two fifths of the phonons' energy, so that a parabolic band's current would be carried at that energy.", "For the coupling and the range of masses, a band is taken as a parabola in each direction, which understates α and the polaron's mass where it flattens further out. Where it doesn't reach the phonons' energy, the parabola is fitted where it comes nearest to that, and is rough. In the coupling, a split-off band counts by its Boltzmann factor at 300 K, or is left out if it's over 0.04 eV away and flat in some direction. A polaron's mass is the conductivity mass times the factor that Feynman's whole solution gives for the ellipsoid that best fits its band.", "With so narrow a calculated gap, ε∞ and a light band's mass can be far off, and the polarons' values with them."]}, "run_times": {"this_property": ["r²SCAN DFPT Γ-point phonons, permittivity and Born charges with their ground state (14 atoms, 64 k-points, further k-points of its own for the field's response): 54 s on 16 vCPUs (AMD EPYC).", "r²SCAN single point with band energies, 2 runs (14 atoms, 64 k-points, bands at 49 k-points): 10 to 24 s each on 16 vCPUs.", "r²SCAN single point with band energies (14 atoms, 64 k-points, bands at 169 k-points): 3.0 min on 4 vCPUs (Intel Xeon).", "Together these used 35 vCPU-minutes."]}}